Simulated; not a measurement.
{"formula": "Sc9Mg3O2", "space_group": "P-3m1", "property": "magnetic moments under pressure", "method": {"name": "r²SCAN, from cells of slightly less and more volume with the shape and atoms relaxed, at 0 K", "program": "dft", "known_error": "In our tests of r²SCAN on three strongly magnetic metals, the net moment's fall with pressure was within 12% of the measured one in two of them, but three times too small in YFe₂, and in 29 crystals whose d ln m/d ln V was 1 or more, another meta-GGA found no magnetic order in half, and typically differed by a factor of two in the rest."}, "caution": "The crystal's structure or ground state is in some doubt; see the notes after the results.", "structure": {"cell": {"a": 6.397, "c": 7.84}, "sites": [["Sc", "3e", 0.5, 0, 0], ["Sc", "6i", 0.1698, 0.8302, 0.3275], ["Mg", "1a", 0, 0, 0], ["Mg", "2d", "1/3", "2/3", 0.6643], ["O", "2d", "1/3", "2/3", 0.1584]], "relaxed_in": "r²SCAN", "starting_structure": "a calculated one from the Alexandria database"}, "values": {"log_moment_slope_with_log_volume": null, "hydrostatic_bulk_modulus_GPa": 72.4}, "ground_state": {"method": "r²SCAN", "program": "dft", "energy_above_hull_meV_per_atom": 36, "magnetic_order": "ferromagnetic", "kind_of_order_is_decided_in_this_method": false}, "notes_on_the_results": {"notes": ["With 2% less and more volume (steps of 0.02 in ln V), and the shape and atoms relaxed, in the same magnetic order, the pressure changes by +1.50 and −1.39 GPa, which is a bulk modulus of 72.4 GPa. Each 1% of volume changes a by 0.33% and c by 0.33%.", "The moments are too weak for a slope, at 0.044 μB per atom. From the squeezed cell to the stretched one, the integral of the spin density's size is 0.042, 0.044 and 0.046 μB per atom.", "The remaining notes are on the crystal's structure and ground state.", "The magnetic order is undecided, since the lowest states are too close to rank with confidence. DFT often gives a metal weak moments that the real one lacks, so this one's may not be real."]}, "run_times": {"this_property": ["r²SCAN relaxation in a fixed cell, 5 runs (14 atoms, 448 k-points, spin-polarised): from 27 s (1 step) to 67 s (4 steps) on 16 vCPUs (AMD EPYC), summing to 3.8 min."]}}